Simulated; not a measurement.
{"formula": "KBa2LaF8", "space_group": "I-4m2", "property": "orbital make-up of the electronic states", "method": {"name": "r²SCAN, with Löwdin's projections of the states", "program": "our DFT code", "known_error": "In our tests on 61 crystals, our DFT code and VASP agreed within 0.05 eV on a centre and 1 point on a share nine times in ten, but another choice of orbitals often changes a share by 10 to 60% of itself, and typically moves a centre by 0.1 eV, or by 0.3 for an early metal's d and 0.7 for a metal's p."}, "notes": ["Our DFT code projects the states on free atoms' orbitals, made orthogonal by Löwdin's method, and our own script averages over energy, so counts and shares are approximate.", "A shell's centre is the mean energy of the middle 80% of its filled states, over all its element's atoms, and its marks are the means around their 10% and 90% points. Its count includes its share of the bonds, so a formally empty shell has one too.", "What a shell has below the lowest energy that is counted, as in the 2s bands of N, O and F, is left out, so its count can be short.", "Energies are from the valence-band top, and states are counted down to −12 eV, or −17 for K 3p and Ba 5p. A shell may have gaps between its marks, so its centre is a mean and needn't be a level. Weight in a distant band can pull a mark far out, and the centre too.", "The shares of the highest filled and the lowest empty state are means over any states that are degenerate with them. Those within 0.3 eV can differ, since a flatter band nearby can outweigh that state.", "The rest of the states lies in shells that aren't named, such as most elements' outer s, or in no orbital, as between the atoms. Most metals' empty p shells aren't projected on, so their neighbours' counts and shares take in part of that weight.", "The empty d shell of Ba is projected on for the shares, and not for the counts.", "The d shells of Ba and La are wide enough to take in part of the neighbours' states, so their weight in the filled states can be too high.", "The f shell of La is empty in the free atom, so its count is mixed in from other states, and its weight in the filled states depends much on the projection.", "r²SCAN puts the empty f levels of La too low, so their share of the lowest empty states can be too high.", "These states are calculated without spin–orbit coupling, which would split Ba 5p.", "The remaining notes are on the crystal's structure and ground state.", "The gap of a halide in r²SCAN is typically 25 to 35% too narrow, by our tests."], "values": {"filled_shells": {"K 3p": {"electrons_per_atom": 6.0, "centre_eV": -8.93, "lower_mark_eV": -9.0, "upper_mark_eV": -8.9}, "Ba 5p": {"electrons_per_atom": 5.9, "centre_eV": -8.08, "lower_mark_eV": -8.2, "upper_mark_eV": -6.6}, "La 5d": {"electrons_per_atom": 0.9, "centre_eV": -1.46, "lower_mark_eV": -1.8, "upper_mark_eV": -1.0}, "La 4f": {"electrons_per_atom": 0.2, "centre_eV": -0.65, "lower_mark_eV": -1.2, "upper_mark_eV": -0.2}, "F 2p": {"electrons_per_atom": 5.7, "centre_eV": -0.74, "lower_mark_eV": -1.6, "upper_mark_eV": -0.2}}, "shares_within_0.3_eV_of_the_valence_band_top_percent": {"F 2p": 96, "the rest": 3}, "shares_within_0.3_eV_of_the_conduction_band_bottom_percent": {"La 4f": 96, "Ba 5d": 2, "F 2p": 1, "the rest": 1}, "shares_of_the_highest_filled_state_percent": {"F 2p": 99}, "shares_of_the_lowest_empty_state_percent": {"La 4f": 87, "Ba 5d": 10, "F 2p": 1, "the rest": 1}}, "structure": {"cell": {"a": 6.04, "c": 12.164}, "sites": [["K", "2a", 0, 0, 0], ["Ba", "2b", 0, 0, 0.5], ["Ba", "2c", 0, 0.5, 0.25], ["La", "2d", 0, 0.5, 0.75], ["F", "16j", 0.2309, 0.2613, 0.6342]], "relaxed_in": "r²SCAN", "starting_structure": "a calculated one from the Alexandria database"}, "ground_state": {"method": "r²SCAN", "program": "our DFT code", "energy_above_hull_meV_per_atom": 12, "magnetic_order": "none"}, "notes_on_the_results": {"notes": ["The highest energy at which K 3p holds most of the states is −8.87 eV, and the next band begins 0.60 eV above that. The highest energy at which Ba 5p holds most of the states is −7.92 eV, and the next band begins 6.05 eV above that."]}, "run_times": {"this_property": ["Our DFT code, r²SCAN single point with density of states, 2 runs (12 atoms, 5×5×5 k-mesh, 10×10×10 k-mesh for the density of states): 27 to 33 s each on 16 vCPUs (Intel Xeon).", "Of these, the runs added for the analysis of the shells (methods run: r²SCAN) used 8.8 vCPU-minutes.", "Of these, the runs added for the analysis of the band edges (methods run: r²SCAN) used 7.2 vCPU-minutes.", "A calculation may also rest on runs that weren't added for it."]}}